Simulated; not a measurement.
{"formula": "LiErO2", "space_group": "P2_1/c", "property": "band gap under pressure", "method": {"name": "r²SCAN, from cells of slightly less and more volume with the shape and atoms relaxed, at 0 K", "program": "our DFT code", "known_error": "In our tests of r²SCAN on nine mostly stiff crystals without moments, the gap's dE/d ln V was on average 1.0 eV from the measured one and its dE/dP 7 meV per GPa, though a soft crystal's error per GPa can be many times that; none of those tests used our PAW files with 4f in the core."}, "notes": ["With 4f held in the core, the band edges are those of the other electrons, and the real crystal may have a 4f level between them.", "The remaining notes are on the crystal's structure and ground state.", "A real form can lie above another if it is made at high pressure or temperature. DFT can also misrank two forms, as r²SCAN puts rutile above anatase, and hcp Co above bcc.", "Er is calculated as trivalent, with its 4f electrons held in the core, so their moment and levels are left out. Its PAW file is pslibrary's, regenerated with an added f projector that was set by agreement with VASP.", "The gap in r²SCAN is usually too narrow, but the 4f levels that are left out, above all Pr's and Tb's, can really lie inside a wide gap, and make the real one narrower still."], "caution": "The crystal's structure or ground state is in some doubt; see the notes after the results.", "values": {"gap_slope_with_pressure_meV_per_GPa": 66.6, "gap_slope_with_log_volume_eV": -7.07, "least_direct_gap_slope_with_log_volume_eV": -6.96, "hydrostatic_bulk_modulus_GPa": 106}, "structure": {"cell": {"a": 6.078, "b": 6.09, "c": 6.158, "beta": 119.01}, "sites": [["Li", "4e", 0.2115, 0.1543, 0.4395], ["Er", "4e", 0.2653, 0.6302, 0.5198], ["O", "4e", 0.0453, 0.6091, 0.7361], ["O", "4e", 0.4906, 0.1692, 0.1596]], "relaxed_in": "r²SCAN", "starting_structure": "a measured one from the Crystallography Open Database"}, "ground_state": {"method": "r²SCAN", "program": "our DFT code", "energy_above_hull_meV_per_atom": 13, "band_gap_eV": 4.85, "magnetic_order_without_4f_moments": "none"}, "notes_on_the_results": {"notes": ["With 2% less and more volume (steps of 0.02 in ln V), and the shape and atoms relaxed, the pressure changes by +2.14 and −2.11 GPa, which is a bulk modulus of 106 GPa. Each 1% of volume changes a by 0.62%, b by 0.09% and c by 0.61%, and the angles too.", "The r²SCAN gap changes by +145 meV when squeezed and by −138 meV when stretched, so dE/d ln V is −7.07 eV and dE/dP is 66.6 meV per GPa.", "The least direct gap changes by +143 meV when squeezed and by −135 meV when stretched, so its dE/d ln V is −6.96 eV and its dE/dP is 65.6 meV per GPa.", "The remaining notes are on the crystal's structure and ground state.", "The crystal lies 13 meV per atom above another structure of this formula, one built by analogy with a form of LiDyO₂, in space group Pnma."]}, "run_times": {"this_property": ["Our DFT code, r²SCAN relaxation in a fixed cell, 9 runs (16 atoms, 180 k-points): from 11 s (2 steps) to 31 s (4 steps) on 16 vCPUs (Intel Xeon), summing to 3.0 min.", "Our DFT code, r²SCAN single point with band energies, 3 runs (16 atoms, 48 k-points, bands at 69 k-points): 6 to 17 s each on 16 vCPUs (Intel Xeon), summing to 35 s.", "Together these used 58 vCPU-minutes."]}}